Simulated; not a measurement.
{"formula": "RhPtAg", "space_group": "P4/nmm", "property": "Bader charges", "method": {"name": "r²SCAN, with Bader's analysis of the density", "program": "our DFT code", "known_error": "In our tests on over 100 crystals, our DFT code's and VASP's mean charges of an element differed by 0.01 e in the median, and by about 0.3 e at most, in perchlorates, where our DFT code's match a calculation with all the electrons."}, "notes": ["A Bader charge is not an oxidation state: in a salt it's usually smaller, and in an alloy it also counts how the atoms share the space.", "Our own script averages the atoms' charges, and gives any maximum of the density on a bond between two like atoms of a non-metal or metalloid to those atoms.", "Electrons between the atoms, as in an electride, count as an atom's unless the density has a maximum there.", "The values leave out spin–orbit coupling."], "values": {"mean_charges_e": {"Rh": 0.13, "Pt": -0.26, "Ag": 0.13}, "mean_basin_volumes_Å3": {"Rh": 13.6, "Pt": 16.8, "Ag": 15.6}}, "structure": {"origin_choice": 2, "cell": {"a": 2.754, "c": 12.114}, "sites": [["Rh", "2c", 0.25, 0.25, 0.0742], ["Pt", "2c", 0.25, 0.25, 0.767], ["Ag", "2c", 0.25, 0.25, 0.4098]], "relaxed_in": "r²SCAN", "starting_structure": "a calculated one from the Alexandria database"}, "ground_state": {"method": "r²SCAN", "program": "our DFT code", "energy_above_hull_meV_per_atom": 33, "magnetic_order": "none"}, "run_times": {"this_property": ["Our DFT code, r²SCAN single point with Bader charges (6 atoms, 972 k-points): 18 s on 4 vCPUs (AMD EPYC)."]}}